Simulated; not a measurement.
{"material": "YSi on ZnO(0001)", "family": "contacts to zinc oxide and gallium oxide", "design": {"semiconductor": "ZnO", "face": "(0001)", "contact": "YSi"}, "name": "YSi on ZnO(0001)", "semiconductor": "ZnO", "semiconductor_face": "(0001)", "contact": "YSi", "contact_structure": "CrB type", "contact_space_group": "Cmcm", "spin": "none, so any magnetic order is left out", "terminating_element": null, "segregated_element": null, "method": "Periodic cells of alternating semiconductor and contact, each with two interfaces and its own orientation of the contact, which takes the strain. The learned potential PET-MAD chose each cell's endings and arrangement. Our DFT code then relaxed all but the semiconductor's middle in r²SCAN (PAW, 480 eV). A barrier joins r²SCAN's Fermi level to the bulk's HSE06 band edges through the electrostatic potential in that middle, with spin–orbit coupling in the valence edge. It is the named face's, and the interface energy is the mean of that face's and the opposite one's. The interface energy is against the bulk semiconductor and the strained contact, whose strain energy is the learned potential's, at the chemical potentials given, which are in the middle of any range that is left free, and against the pure element for any added atoms. That with no reservoir has each cell at the potentials that favour it least, of those that the two crystals allow. A relaxation has settled once its forces are under 0.12 eV/Å and the next step promises under 0.03 eV, or once they are under 0.35 eV/Å and two steps have gained under 0.03 eV.", "check_against_measurements": {"summary": "This method failed its comparison with measurements on such contacts. Against published electron barriers of 28 contacts on ZnO and β-Ga₂O₃, it was 0.57 eV off (root mean square), and 0.28 eV too low on average. The difference between two contacts was 0.75 eV off, which is worse than the 0.25 eV of predicting none, as it makes barriers vary with the metal far more than measured ones do. Compounds and interface energies are unchecked. That comparison came before the search was made to favour stoichiometric faces, and a rerun of most of its cases was still worse than predicting none. The calculated gaps of ZnO and β-Ga₂O₃ are only 2.50 and 4.19 eV, against a measured 3.35 (as quoted in Allen's thesis, University of Canterbury, 2008) and 4.88 (as quoted by Mock et al., Physical Review B 96, 245205, 2017), so hole barriers are probably too low. So these values are this method's, and aren't known to be a real contact's.", "properties": {}}, "notes": ["on this polar face the barrier is rough, as the potential's slope in the semiconductor's middle is followed in a straight line to the face", "every interface is clean and at 0 K; the search lets the outer 3 to 4 Å of each crystal mix, which for a reactive metal can take up most or all of the contact, as that may be only 11 Å thick", "the search is short and can miss the lowest arrangement, and the barriers have no image lowering or band bending", "the k-mesh is shifted to leave out the zone's centre, so states at a band's very edge aren't sampled; a negative barrier means that the Fermi level lies in the band, and its size is rough", "VASP supplied the band edges' small steps from the k-mesh to the true extrema, and the spin–orbit shift", "in choosing the cells, any more or less O than a stoichiometric face has was priced at whichever end of the semiconductor's range of chemical potentials favours it least", "the search could add or remove outer atoms, so the element that meets the contact needn't be the one that usually ends this face"], "caution": "Some of these results are doubtful; see the notes after them.", "electron_barrier_eV": 0.25, "hole_barrier_eV": 2.25, "hse06_band_gap_eV": 2.5, "interface_energy_J_per_m2": -4.61, "interface_energy_with_no_reservoir_J_per_m2": -2.42, "values_are": "means over the cells", "cells_without_a_result": 0, "barrier_standard_error_eV": 0.27, "barrier_standard_error_is": "from the 0.27 eV by which such a contact's cells usually scatter", "chemical_potentials_against_the_elements_eV": {"Zn": -1.64, "O": -1.64, "Y": -0.92, "Si": -0.92}, "cells": [{"contact_face": "(010)", "contact_strains_percent": [-0.1, -3.4], "area_angstrom2": 63.6, "formula": "O61Si16Y26Zn56", "electron_barrier_eV": 0.25, "hole_barrier_eV": 2.25, "interface_energy_J_per_m2": -4.61, "rough_electron_barrier_at_the_opposite_face_eV": -0.42, "depth_of_the_deepest_atom_whose_bonding_differs_from_the_bulks_angstrom": 5.3, "k_mesh": [4, 4, 1], "largest_force_eV_per_angstrom": 0.078, "relaxation_settled": true, "thickest_mixed_layer_angstrom": 3.9, "contact_atoms": 42, "contact_atoms_over_3.6_angstrom_from_the_semiconductors": 16, "structure_from_the_learned_potential": {"lattice_angstrom": [[-1.619, 8.415, 0.0], [-6.478, -5.61, 0.0], [3.895, -0.087, 37.519]], "species": ["Si", "Si", "Si", "Si", "Y", "Y", "Y", "Y", "O", "O", "O", "O", "O", "O", "Y", "Y", "Y", "Y", "O", "Y", "O", "Zn", "Zn", "Zn", "Zn", "Zn", "Zn", "Zn", "O", "O", "O", "O", "O", "O", "O", "Zn", "Zn", "Zn", "Zn", "Zn", "Zn", "Zn", "O", "O", "O", "O", "O", "O", "O", "Zn", "Zn", "Zn", "Zn", "Zn", "Zn", "Zn", "O", "O", "O", "O", "O", "O", "O", "Zn", "Zn", "Zn", "Zn", "Zn", "Zn", "Zn", "O", "O", "O", "O", "O", "O", "O", "Zn", "Zn", "Zn", "Zn", "Zn", "Zn", "Zn", "O", "O", "O", "O", "O", "O", "O", "Zn", "Zn", "Zn", "Zn", "Zn", "Zn", "Zn", "O", "O", "O", "O", "O", "O", "O", "Zn", "Zn", "Zn", "Zn", "Zn", "Zn", "Zn", "Zn", "Zn", "Zn", "Zn", "Zn", "Y", "Zn", "Zn", "O", "O", "O", "Y", "Y", "Y", "Y", "O", "O", "O", "O", "O", "O", "O", "O", "Y", "Y", "Y", "Y", "Si", "Si", "Si", "Si", "Si", "Si", "Si", "Si", "Y", "Y", "Y", "Y", "Y", "Y", "Y", "Y", "Si", "Si", "Si", "Si"], "cartesian_positions_angstrom": [[-4.485, 4.217, -16.385], [-7.714, 1.29, -16.306], [-2.14, 1.359, -16.383], [-5.34, -1.341, -16.257], [-4.835, 1.678, -15.015], [-2.496, -1.396, -15.198], [-5.775, -4.343, -15.233], [-8.165, -1.616, -15.071], [-3.605, -2.532, -13.65], [-7.675, -5.9, -13.801], [-6.195, 2.952, -13.674], [-6.821, -3.122, -13.756], [-3.23, 2.991, -13.751], [-7.395, -0.531, -13.314], [-5.458, -1.58, -13.029], [-1.998, 1.454, -12.708], [-7.732, 1.491, -12.741], [-4.6, 4.156, -12.563], [-2.847, 5.815, -11.324], [-7.812, -0.903, -10.339], [-1.525, 2.652, -10.871], [-4.855, 0.867, -11.681], [-1.782, -0.882, -10.321], [-4.533, -1.008, -10.126], [-6.606, -4.37, -10.208], [-5.609, 4.789, -9.916], [-3.362, 1.822, -10.032], [-6.264, 2.157, -10.12], [-3.206, 1.889, -8.103], [-1.625, -0.985, -8.254], [-1.595, 4.698, -8.196], [-4.856, -0.939, -8.143], [-6.488, -3.776, -8.252], [-4.911, 4.693, -8.087], [-6.458, 1.9, -8.154], [-3.262, 5.607, -7.53], [-6.435, 0.047, -7.488], [-3.199, -0.023, -7.517], [-1.569, 2.802, -7.513], [-0.034, -0.039, -7.536], [-4.946, -2.794, -7.449], [-4.839, 2.82, -7.466], [-4.877, -2.801, -5.512], [-6.479, 0.008, -5.544], [-3.23, -0.002, -5.557], [-4.852, 2.805, -5.517], [-0.01, -0.005, -5.573], [-1.61, 2.812, -5.56], [-3.235, 5.604, -5.569], [-6.491, -3.758, -4.886], [-1.621, 4.676, -4.894], [-4.854, -0.921, -4.889], [-6.486, 1.881, -4.892], [-1.619, -0.947, -4.895], [-3.227, 1.866, -4.896], [-4.857, 4.683, -4.894], [-6.478, -3.74, -2.929], [-1.619, 4.675, -2.929], [-4.858, -0.935, -2.929], [-6.478, 1.87, -2.929], [-1.619, -0.935, -2.929], [-3.239, 1.87, -2.929], [-4.858, 4.675, -2.929], [-4.858, -2.805, -2.296], [-6.478, 0.0, -2.296], [-3.239, 0.0, -2.296], [-4.858, 2.805, -2.296], [0.0, 0.0, -2.296], [-1.619, 2.805, -2.296], [-3.239, 5.61, -2.296], [-4.858, -2.805, -0.316], [-6.478, 0.0, -0.316], [-3.239, 0.0, -0.316], [-4.858, 2.805, -0.316], [0.0, 0.0, -0.316], [-1.619, 2.805, -0.316], [-3.239, 5.61, -0.316], [-6.478, -3.74, 0.316], [-1.619, 4.675, 0.316], [-4.858, -0.935, 0.316], [-6.478, 1.87, 0.316], [-1.619, -0.935, 0.316], [-3.239, 1.87, 0.316], [-4.858, 4.675, 0.316], [-6.478, -3.74, 2.296], [-1.619, 4.675, 2.296], [-4.858, -0.935, 2.296], [-6.478, 1.87, 2.296], [-1.619, -0.935, 2.296], [-3.239, 1.87, 2.296], [-4.858, 4.675, 2.296], [-4.858, -2.805, 2.929], [-6.478, 0.0, 2.929], [-3.239, 0.0, 2.929], [-4.858, 2.805, 2.929], [0.0, 0.0, 2.929], [-1.619, 2.805, 2.929], [-3.239, 5.61, 2.929], [-4.916, -2.81, 4.9], [-6.472, 0.016, 4.962], [-3.232, -0.006, 4.919], [-4.859, 2.808, 4.906], [0.002, -0.03, 4.917], [-1.595, 2.806, 4.938], [-3.256, 5.645, 4.878], [-6.5, -3.796, 5.67], [-1.637, 4.71, 5.578], [-4.849, -0.959, 5.652], [-6.485, 1.876, 5.683], [-1.617, -0.921, 5.631], [-3.233, 1.87, 5.525], [-4.893, 4.715, 5.52], [-3.168, 5.072, 7.522], [-4.922, 3.004, 7.566], [-3.998, -2.898, 7.92], [-4.112, -0.328, 7.957], [-7.349, 3.555, 7.911], [-6.854, -1.675, 8.238], [-2.799, 1.737, 8.111], [-3.178, 7.521, 8.258], [-1.741, 2.778, 9.417], [-8.187, 2.587, 9.425], [-5.816, -0.321, 9.443], [-3.365, 3.981, 10.785], [-4.359, -1.404, 10.924], [-6.734, 1.3, 10.788], [-1.019, 1.236, 10.967], [-5.056, 2.66, 11.572], [-2.684, -0.105, 11.707], [-1.832, 5.453, 11.602], [-5.9, -2.901, 11.677], [-4.653, 5.463, 11.817], [-2.289, 2.697, 12.177], [-5.514, -0.071, 12.21], [-7.877, 2.653, 12.202], [-6.231, 4.103, 12.89], [-3.08, 6.824, 12.906], [-7.122, -1.509, 13.012], [-3.893, 1.306, 13.036], [-3.501, 4.128, 14.611], [-4.232, -1.568, 14.616], [-1.024, 1.269, 14.603], [-6.714, 1.295, 14.601], [-2.258, 2.697, 16.052], [-5.475, -0.13, 16.057], [-4.676, 5.488, 16.161], [-7.914, 2.688, 16.107], [-5.086, 2.677, 16.615], [-1.838, 5.497, 16.612], [-5.896, -2.928, 16.603], [-2.646, -0.118, 16.617], [-2.253, 2.699, 19.053], [-5.475, -0.124, 19.062], [-4.676, 5.486, 19.092], [-7.92, 2.695, 19.061], [-5.074, 2.654, 19.724], [-1.858, 5.529, 19.722], [-5.905, -2.922, 19.641], [-2.637, -0.118, 19.662]]}, "structure_relaxed_in_r2scan": {"lattice_angstrom": [[-1.619, 8.415, 0.0], [-6.478, -5.61, 0.0], [3.923, -0.086, 37.607]], "species": ["Si", "Si", "Si", "Si", "Y", "Y", "Y", "Y", "O", "O", "O", "O", "O", "O", "Y", "Y", "Y", "Y", "O", "Y", "O", "Zn", "Zn", "Zn", "Zn", "Zn", "Zn", "Zn", "O", "O", "O", "O", "O", "O", "O", "Zn", "Zn", "Zn", "Zn", "Zn", "Zn", "Zn", "O", "O", "O", "O", "O", "O", "O", "Zn", "Zn", "Zn", "Zn", "Zn", "Zn", "Zn", "O", "O", "O", "O", "O", "O", "O", "Zn", "Zn", "Zn", "Zn", "Zn", "Zn", "Zn", "O", "O", "O", "O", "O", "O", "O", "Zn", "Zn", "Zn", "Zn", "Zn", "Zn", "Zn", "O", "O", "O", "O", "O", "O", "O", "Zn", "Zn", "Zn", "Zn", "Zn", "Zn", "Zn", "O", "O", "O", "O", "O", "O", "O", "Zn", "Zn", "Zn", "Zn", "Zn", "Zn", "Zn", "Zn", "Zn", "Zn", "Zn", "Zn", "Y", "Zn", "Zn", "O", "O", "O", "Y", "Y", "Y", "Y", "O", "O", "O", "O", "O", "O", "O", "O", "Y", "Y", "Y", "Y", "Si", "Si", "Si", "Si", "Si", "Si", "Si", "Si", "Y", "Y", "Y", "Y", "Y", "Y", "Y", "Y", "Si", "Si", "Si", "Si"], "cartesian_positions_angstrom": [[-4.499, 4.201, -16.444], [-7.739, 1.249, -16.321], [-2.188, 1.368, -16.423], [-5.404, -1.309, -16.281], [-4.894, 1.652, -15.125], [-2.543, -1.425, -15.202], [-5.797, -4.326, -15.303], [-8.211, -1.614, -15.038], [-3.677, -2.595, -13.695], [-7.816, -5.946, -13.758], [-6.297, 2.909, -13.78], [-6.817, -3.172, -13.76], [-3.295, 2.948, -13.738], [-7.502, -0.639, -13.17], [-5.498, -1.573, -13.067], [-2.022, 1.458, -12.72], [-7.799, 1.447, -12.781], [-4.807, 4.009, -12.657], [-2.602, 6.069, -11.156], [-7.72, -0.913, -10.377], [-1.574, 2.632, -10.835], [-4.977, 0.902, -11.643], [-1.748, -0.807, -10.211], [-4.478, -1.013, -10.146], [-6.68, -4.351, -10.161], [-5.252, 4.957, -9.918], [-3.307, 1.692, -10.03], [-6.316, 2.336, -10.173], [-3.204, 1.871, -8.094], [-1.592, -0.974, -8.154], [-1.561, 4.69, -8.211], [-4.84, -0.941, -8.146], [-6.482, -3.756, -8.227], [-4.869, 4.691, -8.031], [-6.449, 1.915, -8.204], [-3.201, 5.602, -7.512], [-6.417, 0.062, -7.526], [-3.194, -0.036, -7.501], [-1.577, 2.81, -7.519], [0.003, -0.016, -7.523], [-4.921, -2.797, -7.472], [-4.834, 2.8, -7.484], [-4.87, -2.801, -5.519], [-6.469, 0.013, -5.564], [-3.226, -0.004, -5.534], [-4.849, 2.801, -5.521], [0.006, 0.0, -5.553], [-1.604, 2.812, -5.554], [-3.22, 5.6, -5.54], [-6.481, -3.75, -4.891], [-1.6, 4.677, -4.899], [-4.854, -0.924, -4.898], [-6.475, 1.876, -4.895], [-1.608, -0.945, -4.9], [-3.222, 1.87, -4.902], [-4.852, 4.681, -4.906], [-6.478, -3.74, -2.929], [-1.619, 4.675, -2.929], [-4.858, -0.935, -2.929], [-6.478, 1.87, -2.929], [-1.619, -0.935, -2.929], [-3.239, 1.87, -2.929], [-4.858, 4.675, -2.929], [-4.858, -2.805, -2.296], [-6.478, 0.0, -2.296], [-3.239, 0.0, -2.296], [-4.858, 2.805, -2.296], [0.0, 0.0, -2.296], [-1.619, 2.805, -2.296], [-3.239, 5.61, -2.296], [-4.858, -2.805, -0.316], [-6.478, 0.0, -0.316], [-3.239, 0.0, -0.316], [-4.858, 2.805, -0.316], [0.0, 0.0, -0.316], [-1.619, 2.805, -0.316], [-3.239, 5.61, -0.316], [-6.478, -3.74, 0.316], [-1.619, 4.675, 0.316], [-4.858, -0.935, 0.316], [-6.478, 1.87, 0.316], [-1.619, -0.935, 0.316], [-3.239, 1.87, 0.316], [-4.858, 4.675, 0.316], [-6.478, -3.74, 2.296], [-1.619, 4.675, 2.296], [-4.858, -0.935, 2.296], [-6.478, 1.87, 2.296], [-1.619, -0.935, 2.296], [-3.239, 1.87, 2.296], [-4.858, 4.675, 2.296], [-4.858, -2.805, 2.929], [-6.478, 0.0, 2.929], [-3.239, 0.0, 2.929], [-4.858, 2.805, 2.929], [0.0, 0.0, 2.929], [-1.619, 2.805, 2.929], [-3.239, 5.61, 2.929], [-4.903, -2.8, 4.887], [-6.457, 0.031, 4.95], [-3.236, 0.01, 4.922], [-4.83, 2.816, 4.887], [0.004, -0.03, 4.916], [-1.564, 2.808, 4.903], [-3.23, 5.666, 4.857], [-6.476, -3.789, 5.637], [-1.622, 4.698, 5.561], [-4.841, -0.951, 5.683], [-6.471, 1.892, 5.64], [-1.627, -0.908, 5.634], [-3.191, 1.888, 5.576], [-4.867, 4.737, 5.51], [-3.168, 5.178, 7.466], [-4.883, 2.984, 7.418], [-4.031, -2.882, 7.847], [-4.21, -0.312, 8.07], [-7.304, 3.507, 7.918], [-6.912, -1.723, 8.291], [-2.778, 1.652, 8.095], [-3.283, 7.597, 8.323], [-1.85, 2.792, 9.447], [-8.189, 2.584, 9.421], [-5.84, -0.36, 9.469], [-3.367, 3.963, 10.863], [-4.366, -1.417, 10.97], [-6.752, 1.282, 10.811], [-1.049, 1.219, 10.973], [-5.068, 2.648, 11.603], [-2.695, -0.117, 11.771], [-1.84, 5.44, 11.653], [-5.921, -2.909, 11.706], [-4.667, 5.456, 11.842], [-2.287, 2.672, 12.21], [-5.534, -0.074, 12.218], [-7.893, 2.644, 12.178], [-6.253, 4.088, 12.908], [-3.089, 6.823, 12.95], [-7.124, -1.52, 13.051], [-3.909, 1.29, 13.075], [-3.52, 4.126, 14.67], [-4.239, -1.58, 14.664], [-1.026, 1.249, 14.669], [-6.736, 1.304, 14.681], [-2.268, 2.691, 16.11], [-5.488, -0.137, 16.109], [-4.685, 5.479, 16.243], [-7.928, 2.684, 16.214], [-5.096, 2.666, 16.694], [-1.847, 5.494, 16.69], [-5.908, -2.929, 16.643], [-2.661, -0.123, 16.669], [-2.27, 2.695, 19.103], [-5.489, -0.126, 19.1], [-4.676, 5.475, 19.163], [-7.93, 2.68, 19.136], [-5.089, 2.64, 19.781], [-1.86, 5.516, 19.761], [-5.911, -2.927, 19.67], [-2.657, -0.124, 19.695]]}}], "notes_on_the_results": {"notes": ["in cell 1 one or more of the contact's atoms have at least four O neighbours, as in their oxide, which the mixed layer's thickness can miss; the barrier is that of this reacted interface", "at electron barriers under 0.37 eV the Fermi level is inside r²SCAN's own conduction band, whose electrons may hold the barrier up", "in its cell the two crystals have mixed, so the interface isn't abrupt: the barrier there is that of the mixed layer found, and not of the contact's own crystal and face, and the interface energy includes the heat of that reaction, as far as this thin cell and short search let it go", "the search could add or remove atoms at the chemical potentials given, as if from a reservoir, and the interface energy includes what that gained; had the two crystals been their only source, with pure elements left over, the same cells would give −2.42 J/m², or less if those elements reacted in turn"]}, "run_times": ["structure search with the learned potential PET-MAD, 4 runs (124 to 174 atoms): 556 to 886 s each on 16 vCPUs (AMD EPYC, Intel Xeon).", "r²SCAN relaxation in our DFT code (159 atoms): 170 s on 16 vCPUs (AMD EPYC).", "r²SCAN single point in our DFT code (159 atoms): 763 s on 16 vCPUs (AMD EPYC)."]}